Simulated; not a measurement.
{"formula": "Cu3Zn4", "space_group": "P6_3/m", "property": "electric field gradients and quadrupole couplings", "method": {"name": "r²SCAN", "program": "dft", "known_error": "In our tests on 74 crystals, 83 quadrupole couplings of various elements lay typically 10% from the measured ones, and within 25% four times in five, though small ones can be far off."}, "caution": "Some of these results are doubtful; see the notes after them.", "structure": {"cell": {"a": 6.949, "c": 4.237}, "sites": [["Cu", "6h", 0.4757, 0.0965, 0.25], ["Zn", "2c", "1/3", "2/3", 0.25], ["Zn", "6h", 0.0428, 0.798, 0.25]], "relaxed_in": "r²SCAN", "starting_structure": "a calculated one from the Open Quantum Materials Database"}, "values": {"sites": null}, "ground_state": {"method": "r²SCAN", "program": "dft", "energy_above_hull_meV_per_atom": 27, "magnetic_order": "none"}, "notes_on_the_results": {"notes": ["The gradients are for atoms at rest. Vzz is the tensor's principal value of largest size, in 10²¹ V/m², and η its asymmetry. C_Q is the size of eQVzz/h, for ⁶³Cu, which has spin 3/2 and Q = −220 mb (Stone, IAEA, INDC(NDS)-0833, 2021). A site's number counts its element's sites in the structure's order. None is given as a value, since a gradient at Cu didn't settle.", "The gradient at Cu didn't settle, since its Vzz of about −0.15 changes by 0.06 on a coarser mesh of k-points.", "Vzz at other sites: Zn1 −1.20, Zn2 +0.66 (with η = 0.95, so of unsure sign).", "At another element's site that isn't called unsure, a coarser mesh of k-points may change the gradient by up to a quarter, or by 0.04 × 10²¹ V/m² where it is small."]}, "run_times": {"this_property": ["r²SCAN single point with electric field gradients (14 atoms, 1,215 k-points): 16 s on 16 vCPUs (AMD EPYC).", "r²SCAN single point with electric field gradients (14 atoms, 588 k-points): 33 s on 4 vCPUs (AMD EPYC).", "Together these used 6.5 vCPU-minutes."]}}